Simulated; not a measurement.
{"formula": "YNiZn11", "space_group": "C2/m", "property": "relaxed structure and formation energy", "method": {"name": "r²SCAN", "program": "dft", "known_error": "On alloys and other crystals with few anions or none in our tests, it missed measured formation enthalpies by 0.05 eV per atom and volumes by 1.5% on average. Its competing phases and elements may have used any of our builds. Put on one zero, their energies agreed within 0.13 meV per atom in nine of ten, but about one magnetic run in fifty ended in another state."}, "notes": ["A learned potential took the relaxation's first steps, and DFT finished it. No distortion of lower symmetry was looked for, except any that an order of spins or orbitals brings, so the crystal may be unstable against one.", "The hull is built from a list of measured and predicted phases of these elements, in the same method. Most of those were relaxed by a learned potential and then loosely by DFT, which in a few left the potential's cell as it was.", "In our tests the cohesive energies of 22 transition metals missed by 0.4 eV per atom on average, and a compound carries its elements' errors in proportion.", "The states at the Fermi level are averaged over about 0.1 eV.", "A label such as Zn1 counts that element's sites, in the structure's order.", "The formation energy is relative to hcp Y (ferromagnetic in r²SCAN, unlike the real metal; the moments lower that metal by about 40 meV per Y atom), ferromagnetic fcc Ni and hcp Zn.", "Our list of phases has no other structure of this formula, so none was compared."], "values": {"formation_energy_eV_per_atom": -0.247, "energy_above_hull_meV_per_atom": 21, "cohesive_energy_eV_per_atom": 2.17, "band_gap_eV": 0.0, "states_at_fermi_level_per_eV_per_atom": 0.37, "unenhanced_sommerfeld_coefficient_mJ_per_K2_per_mol_of_atoms": 0.87, "density_g_per_cm3": 7.52, "volume_Å3_per_atom": 14.72, "magnetic_order": "none", "dimensions_of_bonding": 3, "is_polar": false, "nearest_neighbours_Å": {"Ni–Zn": 2.49, "Zn–Zn": 2.5, "Y–Zn": 3.08}, "neighbours": {"Y": "18 Zn at 3.08 to 3.34 Å and 2 Ni at 3.33 Å", "Ni": "10 Zn (4 at 2.49, 2 at 2.50 and 4 at 2.59 Å) and 2 Y at 3.33 Å [icosahedron]", "Zn1": "2 Ni at 2.50 Å, 8 Zn (4 at 2.52 and 4 at 2.67 Å) and 2 Y at 3.33 Å [icosahedron]", "Zn2": "10 Zn at 2.50 to 2.76 Å and 2 Y at 3.34 Å [icosahedron]", "Zn3": "1 Ni at 2.49 Å, 9 Zn at 2.52 to 2.86 Å and 2 Y at 3.13 and 3.17 Å [distorted icosahedron]", "Zn4": "1 Ni at 2.59 Å, 12 Zn at 2.60 to 3.19 Å and 1 Y at 3.08 Å"}, "lowest_mixture_of_other_formulas": [{"formula": "Y2Zn17", "space_group": "R-3m", "share_of_atoms": 0.506, "formation_energy_eV_per_atom": -0.283, "structure_is_from": "the Materials Project"}, {"formula": "Ni2Zn11", "space_group": "I-43m", "share_of_atoms": 0.269, "formation_energy_eV_per_atom": -0.168, "structure_is_from": "the Materials Project"}, {"formula": "Y2Ni3Zn14", "space_group": "R-3m", "share_of_atoms": 0.225, "formation_energy_eV_per_atom": -0.35, "structure_is_from": "our own calculations"}], "energy_above_that_mixture_meV_per_atom": 21}, "structure": {"cell": {"a": 5.007, "b": 12.371, "c": 6.662, "beta": 111.98}, "sites": [["Y", "2a", 0, 0, 0], ["Ni", "2d", 0, 0.5, 0.5], ["Zn", "2c", 0, 0, 0.5], ["Zn", "4e", 0.25, 0.25, 0], ["Zn", "8j", 0.105, 0.3924, 0.2217], ["Zn", "8j", 0.1956, 0.1727, 0.3586]], "relaxed_in": "r²SCAN", "before_relaxation": {"source": "a calculated one from the Alexandria database", "space_group": "C2/m", "cell": {"a": 5.118, "b": 12.518, "c": 6.761, "beta": 112.14}, "sites": [["Y", "2a", 0, 0, 0], ["Ni", "2d", 0, 0.5, 0.5], ["Zn", "2c", 0, 0, 0.5], ["Zn", "4e", 0.25, 0.25, 0], ["Zn", "8j", 0.1037, 0.3929, 0.2204], ["Zn", "8j", 0.1949, 0.1724, 0.3579]]}}, "notes_on_the_results": {"notes": ["The relaxed crystal is itself among the listed phases, one from Alexandria.", "No lower state came from starting with parallel or opposed spins."]}, "run_times": {"relaxation_and_ground_state": ["The learned potential PET-OMat, first guess at the structure, which DFT may not use (13 atoms): 9 s on 4 vCPUs (Intel Xeon).", "r²SCAN single point, 2 runs (13 atoms): 19 s (48 k-points, spin-polarised) and 24 s (192 k-points, light settings) on 4 vCPUs (AMD EPYC).", "r²SCAN single point, 8 runs: from 11 s (13 atoms, 192 k-points, spin-polarised, light settings) to 36 s (26 atoms, 96 k-points, spin-polarised, light settings) on 16 vCPUs (AMD EPYC), summing to 3.0 min.", "r²SCAN relaxation (13 atoms, 240 k-points, 5 steps): 18 s on 16 vCPUs (AMD EPYC).", "r²SCAN single point with band energies (13 atoms, 240 k-points, bands at 338 k-points): 23 s on 16 vCPUs (AMD EPYC).", "Together these used 62 vCPU-minutes."]}}